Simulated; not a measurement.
{"formula": "CeSbOS2", "space_group": "P2_1/m", "property": "Mössbauer parameters", "of": {"nucleus": "121Sb"}, "method": {"name": "r²SCAN+rVV10", "program": "dft", "known_error": "In our tests its isomer shifts missed 16 measured ones by 0.5 mm/s on average, and its quadrupole couplings missed 83 measured ones of various elements, three of them Sb's, by 10% in the median."}, "notes": ["The parameters are for atoms at rest. Velocities are for the γ ray of 37.13 keV. The coupling is eQVzz, for the ground level's tabulated quadrupole moment Q of −543 mb (Stone, IAEA, INDC(NDS)-0833, 2021).", "The hyperfine field rests on the calculated magnetic order, leaves out its orbital and dipolar parts, and isn't given as a value. At Sb in Pd₂MnSb it was 15% too large (Phys. Rev. C 13, OSTI 7362589).", "The isomer shift is against InSb, from the density at the nucleus by a straight line that is fitted to the measured shifts of 16 sites. In our tests that line put InSb itself at +0.47 mm/s, and not at zero. How well it ranks similar crystals hasn't been tested.", "Spin–orbit coupling is left out, which can move the gradients at and beside Ce and Sb. In our tests it moved some heavy elements' by next to nothing, and Bi's in Bi₂Se₃ by over half.", "The gradients are those of the magnetic state, whose order, uneven filling of the orbitals or slight distortion can give a site a gradient or an asymmetry that the structure's symmetry forbids.", "The remaining notes are on the crystal's structure and ground state.", "r²SCAN leaves the 4f electron of trivalent Ce at the Fermi level, which can make an insulator a metal. A partly filled 4f shell has several states in r²SCAN, and a calculation can end in one that is up to 0.1 eV per atom above the lowest.", "r²SCAN+rVV10 can give a metal moments that are too large, or that the real one lacks, and can choose the wrong order."], "caution": "The crystal's structure or ground state is in some doubt; see the notes after the results.", "values": {"sites": {"Sb": {"isomer_shift_mm_per_s": -4.78, "quadrupole_coupling_mm_per_s": 10.13, "Vzz_1e21_V_per_m2": -23.1, "asymmetry": 0.37, "Vzz_axis": "at 41° to its shortest bond (to S)", "contact_hyperfine_field_T": null}}}, "structure": {"cell": {"a": 3.996, "b": 4.022, "c": 12.849, "beta": 96.7}, "sites": [["Ce", "2e", 0.2114, 0.25, 0.4029], ["Sb", "2e", 0.3085, 0.25, 0.8827], ["O", "2e", 0.7489, 0.25, 0.5005], ["S", "2e", 0.0917, 0.25, 0.1306], ["S", "2e", 0.3254, 0.25, 0.6948]], "relaxed_in": "r²SCAN+rVV10", "starting_structure": "a calculated one, made by putting other elements into a structure from the Materials Project or the Crystallography Open Database and relaxing it with the learned potential PET-OMat"}, "ground_state": {"method": "r²SCAN+rVV10", "program": "dft", "energy_above_hull_meV_per_atom": 0, "magnetic_order": "ferromagnetic", "kind_of_order_is_decided_in_this_method": false}, "notes_on_the_results": {"notes": ["At Sb the calculation gives a contact hyperfine field of −0.3 T, counted as positive along the crystal's net spin moment.", "By Löwdin's projections, Sb's valence shell holds 1.82 s and 2.50 p electrons, of which the p orbital along the axis of Vzz holds 0.97 electrons, and the two across it 0.77 each on average. These counts move charge from anions to cations, so they compare only between sites with like neighbours, and to about 0.03 electron. In our tests such counts followed large changes of a gradient, but not always those of about 10%. In a few test crystals an s electron was worth about −19 mm/s of shift, and a p electron +1.", "The remaining notes are on the crystal's structure and ground state.", "The crystal's relaxation began in space group P4/nmm with 10 atoms in the primitive cell, and didn't keep that symmetry.", "The magnetic order is undecided, since the lowest states are too close to rank with confidence."]}, "run_times": {"this_property": ["r²SCAN+rVV10 single point with electric field gradients, 2 runs (20 atoms, spin-polarised): 6.6 min (240 k-points) and 12 min (448 k-points) on 16 vCPUs (Intel Xeon).", "r²SCAN+rVV10 single point (20 atoms, 240 k-points, spin-polarised): 7.8 min on 16 vCPUs (Intel Xeon).", "Together these used 6.9 vCPU-hours."]}}